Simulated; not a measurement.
{"material": "Mo(110) on Ti-ended Ti₂AlN(0001) (211 MAX structure)", "family": "metal films on ceramics with which they would react", "design": {"metal": "Mo(110)", "substrate": "Ti2AlN(0001):Ti"}, "interface": "Mo(110) on Ti-ended Ti₂AlN(0001) (211 MAX structure)", "metal_structure": "bcc", "model": "A clean film on a clean face, at 0 K. It is strained to a common cell with at least six of its atoms to a layer, and never to a smaller one or a multiple of that, even where the two lattices match, so it usually meets the face at many different sites. The work of adhesion is the work to part them, or twice the metal's surface energy if that is less. The contact angle follows from it by the Young–Dupré equation.", "method": "r²SCAN+rVV10 with PAW at 450 eV, in the DFT code. The learned potential PET-MAD searched for the face's reconstruction and the film's placing, and DFT relaxed the lowest that it found, with the ceramic's lower half held and the film's outer layers rigid. There is no dipole correction. Each material's crystal and surface energy, and an insulator's band edges, were calculated once beforehand, and aren't among this design's timed runs.", "check_against_measurements": {"summary": "This method failed its check. On 45 pairs that would react, changes in the work of adhesion were 1.3 J/m² from those of liquid drops, mostly read at second hand, where 0.45 was allowed and predicting none gives 0.94. Under half of the large changes had the right sign. The drops' works were divided by 0.78, for temperature. A real drop lies on the products of its reaction, while this film lies on the unreacted crystal. The angle was not scored, and the height and any barrier are unchecked.", "properties": {}}, "warnings": ["This face's ending names its highest atoms, or an ionic crystal's highest cation, which needn't make up its whole outer plane."], "work_of_adhesion_J_per_m2": 5.82, "work_to_part_J_per_m2": 5.82, "work_to_part_before_sides_relax_J_per_m2": 5.98, "work_to_part_by_PET_MAD_J_per_m2": 5.53, "given_back_as_sides_relax_J_per_m2": {"film": 0.08, "ceramic": 0.07}, "contact_angle_degrees": 43, "metal_surface_energy_J_per_m2": 3.37, "ceramic_surface_energy_mean_of_both_faces_J_per_m2": 2.55, "first_layer_above_highest_ceramic_atom_angstrom": 2.33, "first_layer_to_nearest_ceramic_atom": {"Mo–Al": {"least_angstrom": 7.04, "mean_angstrom": 7.06, "film_atoms": 11, "film_atoms_near_the_least": 11, "near_means_within_angstrom": 0.35}, "Mo–Ti": {"least_angstrom": 2.7, "mean_angstrom": 2.73, "film_atoms": 11, "film_atoms_near_the_least": 11, "near_means_within_angstrom": 0.35}, "Mo–N": {"least_angstrom": 3.58, "mean_angstrom": 3.66, "film_atoms": 11, "film_atoms_near_the_least": 11, "near_means_within_angstrom": 0.35}}, "in_the_top_angstrom_of_a_cell_of_the_bare_face": "1 Ti", "area_angstrom2": 76.4, "film_principal_strains": [0.0075, -0.0129], "angle_as_laid_between_film_shortest_in_plane_bond_and_face_shortest_repeat_degrees": 0.0, "k_mesh": [5, 2, 1], "crystals": ["Ti₂AlN is indexed in P63/mmc, with a = 2.971 Å, c = 13.601 Å, as DFT relaxed it. It started from the Materials Project's entry mp-4978, which PET-MAD relaxed first."], "structure_relaxed_by_PET_MAD": {"cell_angstrom": [[-0.0, 5.146, 0.0], [-14.855, 0.0, 0.0], [0.0, 0.0, 31.443]], "elements": ["Al", "Al", "Al", "Al", "Al", "Al", "Al", "Al", "Al", "Al", "Ti", "Ti", "Ti", "Ti", "Ti", "Ti", "Ti", "Ti", "Ti", "Ti", "N", "N", "N", "N", "N", "N", "N", "N", "N", "N", "Ti", "Ti", "Ti", "Ti", "Ti", "Ti", "Ti", "Ti", "Ti", "Ti", "Al", "Al", "Al", "Al", "Al", "Al", "Al", "Al", "Al", "Al", "Ti", "Ti", "Ti", "Ti", "Ti", "Ti", "Ti", "Ti", "Ti", "Ti", "N", "N", "N", "N", "N", "N", "N", "N", "N", "N", "Ti", "Ti", "Ti", "Ti", "Ti", "Ti", "Ti", "Ti", "Ti", "Ti", "Mo", "Mo", "Mo", "Mo", "Mo", "Mo", "Mo", "Mo", "Mo", "Mo", "Mo", "Mo", "Mo", "Mo", "Mo", "Mo", "Mo", "Mo", "Mo", "Mo", "Mo", "Mo", "Mo", "Mo", "Mo", "Mo", "Mo", "Mo", "Mo", "Mo", "Mo", "Mo", "Mo", "Mo", "Mo", "Mo", "Mo", "Mo", "Mo", "Mo", "Mo", "Mo", "Mo", "Mo"], "positions_angstrom": [[-11.884, 1.715, 5.5], [-13.369, 4.288, 5.5], [-8.913, 1.715, 5.5], [-10.398, 4.288, 5.5], [-5.942, 1.715, 5.5], [-7.427, 4.288, 5.5], [-2.971, 1.715, 5.5], [-4.456, 4.288, 5.5], [0.0, 1.715, 5.5], [-1.485, 4.288, 5.5], [-10.398, 0.858, 7.725], [-11.884, 3.43, 7.725], [-7.427, 0.858, 7.725], [-8.913, 3.43, 7.725], [-4.456, 0.858, 7.725], [-5.942, 3.43, 7.725], [-1.485, 0.858, 7.725], [-2.971, 3.43, 7.725], [-13.369, 0.858, 7.725], [0.0, 3.43, 7.725], [-11.884, 5.146, 8.906], [-13.369, 2.573, 8.906], [-8.913, 5.146, 8.906], [-10.398, 2.573, 8.906], [-5.942, 5.146, 8.906], [-7.427, 2.573, 8.906], [-2.971, 5.146, 8.906], [-4.456, 2.573, 8.906], [0.0, 5.146, 8.906], [-1.485, 2.573, 8.906], [-11.884, 1.715, 10.068], [-13.369, 4.288, 10.068], [-8.913, 1.715, 10.068], [-10.398, 4.288, 10.068], [-5.942, 1.715, 10.068], [-7.427, 4.288, 10.068], [-2.971, 1.715, 10.068], [-4.456, 4.288, 10.068], [-0.0, 1.715, 10.068], [-1.486, 4.288, 10.068], [-10.4, 0.847, 12.295], [-11.885, 3.414, 12.3], [-7.426, 0.868, 12.29], [-8.914, 3.43, 12.291], [-4.451, 0.877, 12.295], [-5.938, 3.448, 12.291], [-1.481, 0.861, 12.303], [-2.965, 3.445, 12.299], [-13.369, 0.842, 12.304], [0.002, 3.423, 12.305], [-11.882, 1.668, 14.53], [-13.367, 4.241, 14.537], [-8.913, 1.709, 14.517], [-10.398, 4.257, 14.522], [-5.943, 1.753, 14.525], [-7.428, 4.308, 14.518], [-2.971, 1.742, 14.544], [-4.456, 4.33, 14.536], [0.003, 1.684, 14.541], [-1.485, 4.285, 14.544], [-11.869, 5.08, 15.696], [-13.359, 2.51, 15.713], [-8.904, 5.134, 15.662], [-10.385, 2.528, 15.676], [-5.946, 5.198, 15.661], [-7.425, 2.597, 15.656], [-2.981, 5.194, 15.687], [-4.464, 2.636, 15.673], [0.003, 5.115, 15.712], [-1.492, 2.586, 15.7], [-10.362, 0.788, 16.88], [-11.838, 3.329, 16.886], [-7.432, 0.894, 16.872], [-8.895, 3.412, 16.873], [-4.488, 0.967, 16.88], [-5.965, 3.514, 16.876], [-1.477, 0.886, 16.869], [-2.988, 3.52, 16.881], [-13.325, 0.763, 16.888], [0.03, 3.389, 16.877], [-18.954, 7.916, 19.268], [-17.612, 5.628, 19.278], [-16.257, 8.513, 19.26], [-21.635, 7.479, 19.209], [-20.288, 5.105, 19.231], [-24.35, 7.139, 19.207], [-22.992, 4.734, 19.201], [-27.046, 6.758, 19.249], [-25.703, 9.533, 19.223], [-29.754, 6.244, 19.257], [-28.393, 9.092, 19.266], [-18.271, 9.416, 21.479], [-16.917, 7.09, 21.491], [-15.569, 4.77, 21.491], [-20.977, 8.947, 21.45], [-19.628, 6.604, 21.466], [-23.669, 8.507, 21.436], [-22.322, 6.15, 21.437], [-26.366, 8.065, 21.457], [-25.016, 5.716, 21.445], [-29.075, 7.592, 21.477], [-27.721, 5.261, 21.466], [-18.945, 8.035, 23.721], [-17.595, 5.696, 23.721], [-16.244, 8.503, 23.721], [-21.646, 7.568, 23.721], [-20.295, 5.228, 23.721], [-24.347, 7.1, 23.721], [-22.996, 4.761, 23.721], [-27.048, 6.632, 23.721], [-25.697, 9.439, 23.721], [-29.748, 6.164, 23.721], [-28.398, 8.971, 23.721], [-18.27, 9.439, 25.943], [-16.919, 7.1, 25.943], [-15.569, 4.761, 25.943], [-20.971, 8.971, 25.943], [-19.62, 6.632, 25.943], [-23.671, 8.503, 25.943], [-22.321, 6.164, 25.943], [-26.372, 8.035, 25.943], [-25.022, 5.696, 25.943], [-29.073, 7.568, 25.943], [-27.723, 5.228, 25.943]]}, "structure_relaxed_by_DFT": {"cell_angstrom": [[-0.0, 5.146, 0.0], [-14.855, 0.0, 0.0], [0.0, 0.0, 31.443]], "elements": ["Al", "Al", "Al", "Al", "Al", "Al", "Al", "Al", "Al", "Al", "Ti", "Ti", "Ti", "Ti", "Ti", "Ti", "Ti", "Ti", "Ti", "Ti", "N", "N", "N", "N", "N", "N", "N", "N", "N", "N", "Ti", "Ti", "Ti", "Ti", "Ti", "Ti", "Ti", "Ti", "Ti", "Ti", "Al", "Al", "Al", "Al", "Al", "Al", "Al", "Al", "Al", "Al", "Ti", "Ti", "Ti", "Ti", "Ti", "Ti", "Ti", "Ti", "Ti", "Ti", "N", "N", "N", "N", "N", "N", "N", "N", "N", "N", "Ti", "Ti", "Ti", "Ti", "Ti", "Ti", "Ti", "Ti", "Ti", "Ti", "Mo", "Mo", "Mo", "Mo", "Mo", "Mo", "Mo", "Mo", "Mo", "Mo", "Mo", "Mo", "Mo", "Mo", "Mo", "Mo", "Mo", "Mo", "Mo", "Mo", "Mo", "Mo", "Mo", "Mo", "Mo", "Mo", "Mo", "Mo", "Mo", "Mo", "Mo", "Mo", "Mo", "Mo", "Mo", "Mo", "Mo", "Mo", "Mo", "Mo", "Mo", "Mo", "Mo", "Mo"], "positions_angstrom": [[-11.884, 1.715, 5.5], [-13.369, 4.288, 5.5], [-8.913, 1.715, 5.5], [-10.398, 4.288, 5.5], [-5.942, 1.715, 5.5], [-7.427, 4.288, 5.5], [-2.971, 1.715, 5.5], [-4.456, 4.288, 5.5], [0.0, 1.715, 5.5], [-1.485, 4.288, 5.5], [-10.398, 0.858, 7.725], [-11.884, 3.43, 7.725], [-7.427, 0.858, 7.725], [-8.913, 3.43, 7.725], [-4.456, 0.858, 7.725], [-5.942, 3.43, 7.725], [-1.485, 0.858, 7.725], [-2.971, 3.43, 7.725], [-13.369, 0.858, 7.725], [0.0, 3.43, 7.725], [-11.884, 5.146, 8.906], [-13.369, 2.573, 8.906], [-8.913, 5.146, 8.906], [-10.398, 2.573, 8.906], [-5.942, 5.146, 8.906], [-7.427, 2.573, 8.906], [-2.971, 5.146, 8.906], [-4.456, 2.573, 8.906], [0.0, 5.146, 8.906], [-1.485, 2.573, 8.906], [-11.884, 1.715, 10.068], [-13.369, 4.288, 10.068], [-8.913, 1.715, 10.068], [-10.398, 4.288, 10.068], [-5.942, 1.715, 10.068], [-7.427, 4.288, 10.068], [-2.971, 1.715, 10.068], [-4.456, 4.288, 10.068], [0.0, 1.715, 10.068], [-1.486, 4.288, 10.068], [-10.398, 0.845, 12.298], [-11.885, 3.411, 12.303], [-7.424, 0.864, 12.294], [-8.91, 3.427, 12.294], [-4.456, 0.872, 12.3], [-5.939, 3.444, 12.296], [-1.485, 0.857, 12.308], [-2.971, 3.439, 12.304], [-13.372, 0.838, 12.308], [-0.001, 3.418, 12.31], [-11.878, 1.674, 14.53], [-13.366, 4.245, 14.539], [-8.911, 1.711, 14.522], [-10.393, 4.261, 14.524], [-5.949, 1.752, 14.537], [-7.43, 4.308, 14.527], [-2.979, 1.74, 14.557], [-4.467, 4.328, 14.55], [-0.001, 1.686, 14.548], [-1.49, 4.286, 14.555], [-11.868, 5.083, 15.693], [-13.354, 2.509, 15.706], [-8.91, 5.136, 15.67], [-10.388, 2.531, 15.679], [-5.954, 5.195, 15.678], [-7.434, 2.596, 15.67], [-2.984, 5.19, 15.702], [-4.471, 2.631, 15.691], [0.007, 5.111, 15.711], [-1.492, 2.583, 15.708], [-10.363, 0.79, 16.881], [-11.833, 3.334, 16.885], [-7.442, 0.888, 16.88], [-8.901, 3.409, 16.879], [-4.491, 0.953, 16.885], [-5.975, 3.506, 16.884], [-1.461, 0.874, 16.883], [-2.982, 3.505, 16.886], [-13.315, 0.764, 16.885], [0.044, 3.38, 16.882], [-18.953, 7.947, 19.252], [-17.606, 5.674, 19.251], [-16.247, 8.546, 19.225], [-21.635, 7.479, 19.194], [-20.29, 5.116, 19.219], [-24.337, 7.13, 19.189], [-22.985, 4.727, 19.185], [-27.027, 6.742, 19.225], [-25.685, 9.522, 19.204], [-29.733, 6.243, 19.224], [-28.372, 9.076, 19.232], [-18.268, 9.425, 21.451], [-16.912, 7.096, 21.465], [-15.564, 4.772, 21.463], [-20.977, 8.958, 21.427], [-19.627, 6.616, 21.437], [-23.663, 8.506, 21.414], [-22.321, 6.157, 21.417], [-26.358, 8.057, 21.429], [-25.008, 5.71, 21.42], [-29.068, 7.59, 21.452], [-27.712, 5.254, 21.44], [-18.94, 8.039, 23.648], [-17.59, 5.7, 23.648], [-16.239, 8.506, 23.648], [-21.641, 7.571, 23.648], [-20.291, 5.232, 23.648], [-24.342, 7.103, 23.648], [-22.992, 4.764, 23.648], [-27.043, 6.635, 23.648], [-25.692, 9.442, 23.648], [-29.744, 6.168, 23.648], [-28.393, 8.974, 23.648], [-18.265, 9.442, 25.871], [-16.914, 7.103, 25.871], [-15.564, 4.764, 25.871], [-20.966, 8.974, 25.871], [-19.615, 6.635, 25.871], [-23.667, 8.506, 25.871], [-22.316, 6.168, 25.871], [-26.368, 8.039, 25.871], [-25.017, 5.7, 25.871], [-29.068, 7.571, 25.871], [-27.718, 5.232, 25.871]]}, "notes_on_the_results": {"warnings": ["The ceramic itself would cleave for less than the work of adhesion, at 5.10 J/m².", "By PET-MAD's energies of known phases, these two would react, by 0.04 eV an atom. This is their contact before any new phase has grown."]}, "run_times": ["search of a film's placings with PET-MAD (124 atoms): 40 s on 16 vCPUs (Intel Xeon).", "r²SCAN+rVV10 relaxation of a slab, 5 runs (44 to 124 atoms): 49 to 226 s each on 16 vCPUs (Intel Xeon)."]}